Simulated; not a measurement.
{"material": "amorphous La₀.₉Y₀.₁O₁.₀₉N₀.₂₇ on 4H-SiC", "family": "amorphous insulators on GaN and silicon carbide", "design": {"channel": "4H-SiC", "host": "La", "guest": "Y", "share": 0.1, "nitrogen": 0.2}, "what": "one periodic stack of amorphous La₀.₉Y₀.₁O₁.₀₉N₀.₂₇ and 4H-SiC(0001), with two interfaces", "formula": "La35Y4C120H24N13O51Si120", "method": "Quenched from the melt with the learned potential PET-MAD, and partly relaxed in r²SCAN with the channel's inner planes held. The barriers use this stack's line-up, HSE06 edges for the channel, and dielectric-dependent PBE0 edges for the vibrating glass. The channel is two mirrored halves, whose backs are capped with hydrogen and face each other across a gap.", "check_against_measurements": {"summary": "Barriers for holes were compared with 18 photoemission values from three groups, mostly of simple oxides on GaN. A change of insulator within one group's values was 0.63 eV off, against 1.03 eV for predicting no change, but among the metal oxides alone it was hardly better than predicting no change. Barriers for electrons failed the same check (1.6 eV off, no better than no change), and oxynitrides, the interface's own dipole and the other properties are unchecked.", "properties": {"barrier for holes": {"bar": "missed, with an error in a change of 0.63 eV, where 0.5 was allowed and predicting no change gives 1.03", "least_change_taken_as_resolved": "0.65 eV"}}, "failed": {"barrier for electrons": "an error in a change of 1.63 eV, against a bar of 0.50 and 1.60 for predicting no change"}}, "known_limit": "Against 12 measured cases on GaN and SiC, ten of this method's conduction edges were within about 0.8 eV, as often high as low. MgO's was about 3 eV too low, and that of an oxide of Al and Ti 1.5 eV too high. So a change in the barrier for electrons between insulators was no better than predicting none.", "caveats": ["By our own rule, a cell is partly crystallised if its cations' strongest Bragg peak is over half a perfect crystal's. Glassy ones have 0.15 to 0.4 of it, and some lie between.", "The hybrid's gaps of these glasses can miss those of real films by about 2 eV either way. Silica's is 9.9 eV against a measured 8.9 (Afanas'ev and Stesmans, 2000), and MgO's barriers on GaN are 2.3 eV for holes and 0.1 for electrons, against a measured 1.2 and 2.8 (Supardan and colleagues, 2019)."], "quench_ps": 13.8, "partly_crystallised": false, "strongest_bragg_peak_of_the_cations": 0.472, "barriers_ev": {"electrons": -0.232, "holes": 0.432}, "r2scan_gap_at_one_k_point_ev": 1.329, "largest_force_left_ev_angstrom": 0.396, "structure_from_learned_potential": {"lattice_angstrom": [[9.228, 5.328, 0.0], [-9.228, 5.328, 0.0], [0.0, 0.0, 49.016]], "sites_fractional": [["Si", 0.993, 0.4981, 0.5592], ["Si", 0.1681, 0.831, 0.5632], ["Si", 0.005, 0.0028, 0.5587], ["Si", 0.1726, 0.3427, 0.5622], ["Si", 0.3414, 0.6736, 0.5594], ["Si", 0.3338, 0.1695, 0.5602], ["Si", 0.503, 0.5112, 0.5587], ["Si", 0.6803, 0.8393, 0.5585], ["Si", 0.5063, 0.0061, 0.5618], ["Si", 0.6625, 0.3433, 0.5614], ["Si", 0.8325, 0.666, 0.5529], ["Si", 0.8376, 0.1699, 0.56], ["C", 0.1674, 0.6668, 0.5479], ["C", 0.3349, 0.0001, 0.5484], ["C", 0.1693, 0.1718, 0.5471], ["C", 0.3354, 0.5059, 0.5461], ["C", 0.5091, 0.8406, 0.5473], ["C", 0.497, 0.338, 0.5466], ["C", 0.669, 0.6708, 0.5442], ["C", 0.8402, 0.0059, 0.5457], ["C", 0.6692, 0.1734, 0.5482], ["C", 0.8312, 0.499, 0.5448], ["C", 0.0043, 0.8346, 0.5464], ["C", 0.0025, 0.3363, 0.547], ["Si", 0.1669, 0.6668, 0.5086], ["Si", 0.3336, 0.9996, 0.509], ["Si", 0.1673, 0.1683, 0.5084], ["Si", 0.3328, 0.5003, 0.508], ["Si", 0.5017, 0.8351, 0.5083], ["Si", 0.499, 0.3336, 0.5082], ["Si", 0.6665, 0.667, 0.5065], ["Si", 0.8345, 0.0015, 0.5076], ["Si", 0.6667, 0.1679, 0.5089], ["Si", 0.8326, 0.4989, 0.5069], ["Si", 0.0015, 0.8336, 0.5076], ["Si", 0.0007, 0.3337, 0.5084], ["C", 0.1667, 0.5, 0.495], ["C", 0.3333, 0.8333, 0.495], ["C", 0.1667, 1.0, 0.495], ["C", 0.3333, 0.3333, 0.495], ["C", 0.5, 0.6667, 0.495], ["C", 0.5, 0.1667, 0.495], ["C", 0.6667, 0.5, 0.495], ["C", 0.8333, 0.8333, 0.495], ["C", 0.6667, 1.0, 0.495], ["C", 0.8333, 0.3333, 0.495], ["C", 0.0, 0.6667, 0.495], ["C", 0.0, 0.1667, 0.495], ["Si", 0.1667, 0.5, 0.4564], ["Si", 0.3333, 0.8333, 0.4564], ["Si", 0.1667, 1.0, 0.4564], ["Si", 0.3333, 0.3333, 0.4564], ["Si", 0.5, 0.6667, 0.4564], ["Si", 0.5, 0.1667, 0.4564], ["Si", 0.6667, 0.5, 0.4564], ["Si", 0.8333, 0.8333, 0.4564], ["Si", 0.6667, 1.0, 0.4564], ["Si", 0.8333, 0.3333, 0.4564], ["Si", 0.0, 0.6667, 0.4564], ["Si", 0.0, 0.1667, 0.4564], ["C", 0.1667, 0.6667, 0.4435], ["C", 0.3333, 0.0, 0.4435], ["C", 0.1667, 0.1667, 0.4435], ["C", 0.3333, 0.5, 0.4435], ["C", 0.5, 0.8333, 0.4435], ["C", 0.5, 0.3333, 0.4435], ["C", 0.6667, 0.6667, 0.4435], ["C", 0.8333, 0.0, 0.4435], ["C", 0.6667, 0.1667, 0.4435], ["C", 0.8333, 0.5, 0.4435], ["C", 0.0, 0.8333, 0.4435], ["C", 0.0, 0.3333, 0.4435], ["Si", 0.1667, 0.6667, 0.405], ["Si", 0.3333, 0.0, 0.405], ["Si", 0.1667, 0.1667, 0.405], ["Si", 0.3333, 0.5, 0.405], ["Si", 0.5, 0.8333, 0.405], ["Si", 0.5, 0.3333, 0.405], ["Si", 0.6667, 0.6667, 0.405], ["Si", 0.8333, 0.0, 0.405], ["Si", 0.6667, 0.1667, 0.405], ["Si", 0.8333, 0.5, 0.405], ["Si", 0.0, 0.8333, 0.405], ["Si", 0.0, 0.3333, 0.405], ["C", 1.0, 0.5, 0.3923], ["C", 0.1667, 0.8333, 0.3923], ["C", 0.0, 0.0, 0.3923], ["C", 0.1667, 0.3333, 0.3923], ["C", 0.3333, 0.6667, 0.3923], ["C", 0.3333, 0.1667, 0.3923], ["C", 0.5, 0.5, 0.3923], ["C", 0.6667, 0.8333, 0.3923], ["C", 0.5, 1.0, 0.3923], ["C", 0.6667, 0.3333, 0.3923], ["C", 0.8333, 0.6667, 0.3923], ["C", 0.8333, 0.1667, 0.3923], ["Si", 1.0, 0.5, 0.3536], ["Si", 0.1667, 0.8333, 0.3536], ["Si", 0.0, 0.0, 0.3536], ["Si", 0.1667, 0.3333, 0.3536], ["Si", 0.3333, 0.6667, 0.3536], ["Si", 0.3333, 0.1667, 0.3536], ["Si", 0.5, 0.5, 0.3536], ["Si", 0.6667, 0.8333, 0.3536], ["Si", 0.5, 1.0, 0.3536], ["Si", 0.6667, 0.3333, 0.3536], ["Si", 0.8333, 0.6667, 0.3536], ["Si", 0.8333, 0.1667, 0.3536], ["C", 0.1667, 0.6667, 0.3408], ["C", 0.3333, 0.0, 0.3408], ["C", 0.1667, 0.1667, 0.3408], ["C", 0.3333, 0.5, 0.3408], ["C", 0.5, 0.8333, 0.3408], ["C", 0.5, 0.3333, 0.3408], ["C", 0.6667, 0.6667, 0.3408], ["C", 0.8333, 0.0, 0.3408], ["C", 0.6667, 0.1667, 0.3408], ["C", 0.8333, 0.5, 0.3408], ["C", 0.0, 0.8333, 0.3408], ["C", 0.0, 0.3333, 0.3408], ["H", 0.1667, 0.6667, 0.3189], ["H", 0.3333, 0.0, 0.3189], ["H", 0.1667, 0.1667, 0.3189], ["H", 0.3333, 0.5, 0.3189], ["H", 0.5, 0.8333, 0.3189], ["H", 0.5, 0.3333, 0.3189], ["H", 0.6667, 0.6667, 0.3189], ["H", 0.8333, 0.0, 0.3189], ["H", 0.6667, 0.1667, 0.3189], ["H", 0.8333, 0.5, 0.3189], ["H", 0.0, 0.8333, 0.3189], ["H", 0.0, 0.3333, 0.3189], ["Si", 0.0017, 0.5041, 0.0004], ["Si", 0.1688, 0.835, 0.998], ["Si", 0.9963, 0.9936, 0.9969], ["Si", 0.1682, 0.3297, 0.9953], ["Si", 0.3318, 0.6682, 0.9998], ["Si", 0.3389, 0.1679, 0.999], ["Si", 0.5041, 0.4988, 0.0059], ["Si", 0.657, 0.8228, 0.0012], ["Si", 0.5028, 0.002, 0.9993], ["Si", 0.673, 0.3354, 0.0008], ["Si", 0.8304, 0.6642, 0.0007], ["Si", 0.8307, 0.1618, 0.9985], ["C", 0.1678, 0.669, 0.0129], ["C", 0.3348, 0.0003, 0.012], ["C", 0.167, 0.1646, 0.0107], ["C", 0.3325, 0.4987, 0.0119], ["C", 0.4969, 0.8332, 0.0133], ["C", 0.5029, 0.3306, 0.0139], ["C", 0.6683, 0.6659, 0.0153], ["C", 0.8297, 0.9948, 0.0116], ["C", 0.6686, 0.1661, 0.0128], ["C", 0.8357, 0.5014, 0.0139], ["C", 0.0006, 0.8318, 0.0119], ["C", 0.0012, 0.332, 0.0107], ["Si", 0.1669, 0.6677, 0.0512], ["Si", 0.3331, 0.9997, 0.0508], ["Si", 0.1662, 0.1662, 0.05], ["Si", 0.3324, 0.4993, 0.0512], ["Si", 0.4992, 0.8338, 0.0514], ["Si", 0.5002, 0.3325, 0.0521], ["Si", 0.6673, 0.6669, 0.0528], ["Si", 0.8331, 0.9994, 0.0506], ["Si", 0.6673, 0.1663, 0.0512], ["Si", 0.8342, 0.5004, 0.0517], ["Si", 0.0008, 0.8336, 0.0506], ["Si", 0.0004, 0.3326, 0.0502], ["C", 0.1667, 0.5, 0.0641], ["C", 0.3333, 0.8333, 0.0641], ["C", 0.1667, 1.0, 0.0641], ["C", 0.3333, 0.3333, 0.0641], ["C", 0.5, 0.6667, 0.0641], ["C", 0.5, 0.1667, 0.0641], ["C", 0.6667, 0.5, 0.0641], ["C", 0.8333, 0.8333, 0.0641], ["C", 0.6667, 1.0, 0.0641], ["C", 0.8333, 0.3333, 0.0641], ["C", 0.0, 0.6667, 0.0641], ["C", 0.0, 0.1667, 0.0641], ["Si", 0.1667, 0.5, 0.1027], ["Si", 0.3333, 0.8333, 0.1027], ["Si", 0.1667, 1.0, 0.1027], ["Si", 0.3333, 0.3333, 0.1027], ["Si", 0.5, 0.6667, 0.1027], ["Si", 0.5, 0.1667, 0.1027], ["Si", 0.6667, 0.5, 0.1027], ["Si", 0.8333, 0.8333, 0.1027], ["Si", 0.6667, 1.0, 0.1027], ["Si", 0.8333, 0.3333, 0.1027], ["Si", 0.0, 0.6667, 0.1027], ["Si", 0.0, 0.1667, 0.1027], ["C", 0.1667, 0.6667, 0.1156], ["C", 0.3333, 0.0, 0.1156], ["C", 0.1667, 0.1667, 0.1156], ["C", 0.3333, 0.5, 0.1156], ["C", 0.5, 0.8333, 0.1156], ["C", 0.5, 0.3333, 0.1156], ["C", 0.6667, 0.6667, 0.1156], ["C", 0.8333, 0.0, 0.1156], ["C", 0.6667, 0.1667, 0.1156], ["C", 0.8333, 0.5, 0.1156], ["C", 0.0, 0.8333, 0.1156], ["C", 0.0, 0.3333, 0.1156], ["Si", 0.1667, 0.6667, 0.1541], ["Si", 0.3333, 0.0, 0.1541], ["Si", 0.1667, 0.1667, 0.1541], ["Si", 0.3333, 0.5, 0.1541], ["Si", 0.5, 0.8333, 0.1541], ["Si", 0.5, 0.3333, 0.1541], ["Si", 0.6667, 0.6667, 0.1541], ["Si", 0.8333, 0.0, 0.1541], ["Si", 0.6667, 0.1667, 0.1541], ["Si", 0.8333, 0.5, 0.1541], ["Si", 0.0, 0.8333, 0.1541], ["Si", 0.0, 0.3333, 0.1541], ["C", 1.0, 0.5, 0.1668], ["C", 0.1667, 0.8333, 0.1668], ["C", 0.0, 0.0, 0.1668], ["C", 0.1667, 0.3333, 0.1668], ["C", 0.3333, 0.6667, 0.1668], ["C", 0.3333, 0.1667, 0.1668], ["C", 0.5, 0.5, 0.1668], ["C", 0.6667, 0.8333, 0.1668], ["C", 0.5, 1.0, 0.1668], ["C", 0.6667, 0.3333, 0.1668], ["C", 0.8333, 0.6667, 0.1668], ["C", 0.8333, 0.1667, 0.1668], ["Si", 1.0, 0.5, 0.2055], ["Si", 0.1667, 0.8333, 0.2055], ["Si", 0.0, 0.0, 0.2055], ["Si", 0.1667, 0.3333, 0.2055], ["Si", 0.3333, 0.6667, 0.2055], ["Si", 0.3333, 0.1667, 0.2055], ["Si", 0.5, 0.5, 0.2055], ["Si", 0.6667, 0.8333, 0.2055], ["Si", 0.5, 1.0, 0.2055], ["Si", 0.6667, 0.3333, 0.2055], ["Si", 0.8333, 0.6667, 0.2055], ["Si", 0.8333, 0.1667, 0.2055], ["C", 0.1667, 0.6667, 0.2183], ["C", 0.3333, 0.0, 0.2183], ["C", 0.1667, 0.1667, 0.2183], ["C", 0.3333, 0.5, 0.2183], ["C", 0.5, 0.8333, 0.2183], ["C", 0.5, 0.3333, 0.2183], ["C", 0.6667, 0.6667, 0.2183], ["C", 0.8333, 0.0, 0.2183], ["C", 0.6667, 0.1667, 0.2183], ["C", 0.8333, 0.5, 0.2183], ["C", 0.0, 0.8333, 0.2183], ["C", 0.0, 0.3333, 0.2183], ["H", 0.1667, 0.6667, 0.2402], ["H", 0.3333, 0.0, 0.2402], ["H", 0.1667, 0.1667, 0.2402], ["H", 0.3333, 0.5, 0.2402], ["H", 0.5, 0.8333, 0.2402], ["H", 0.5, 0.3333, 0.2402], ["H", 0.6667, 0.6667, 0.2402], ["H", 0.8333, 0.0, 0.2402], ["H", 0.6667, 0.1667, 0.2402], ["H", 0.8333, 0.5, 0.2402], ["H", 0.0, 0.8333, 0.2402], ["H", 0.0, 0.3333, 0.2402], ["Y", 0.0994, 0.023, 0.6835], ["N", 0.9874, 0.9812, 0.9622], ["La", 0.1807, 0.1067, 0.9361], ["O", 0.294, 0.4903, 0.7771], ["La", 0.2321, 0.4221, 0.8213], ["O", 0.4716, 0.548, 0.8396], ["N", 0.154, 0.8187, 0.5985], ["O", 0.9672, 0.4487, 0.7093], ["O", 0.7136, 0.8392, 0.5911], ["O", 0.6819, 0.3446, 0.9683], ["O", 0.6956, 0.57, 0.7253], ["O", 0.5313, 0.6091, 0.6544], ["O", 0.2708, 0.6769, 0.6621], ["O", 0.8812, 0.6071, 0.6535], ["O", 0.1736, 0.0471, 0.7574], ["La", 0.3345, 0.0099, 0.6248], ["La", 0.7434, 0.2692, 0.6222], ["O", 0.9302, 0.8471, 0.7983], ["O", 0.5444, 0.2407, 0.6498], ["La", 0.6539, 0.0016, 0.7447], ["N", 0.4091, 0.8049, 0.735], ["La", 0.337, 0.9939, 0.8662], ["La", 0.4589, 0.872, 0.6875], ["O", 0.5037, 0.7071, 0.9135], ["N", 0.0995, 0.1884, 0.8054], ["La", 0.6071, 0.2599, 0.9278], ["O", 0.8064, 0.6541, 0.9681], ["O", 0.3577, 0.6913, 0.5928], ["O", 0.7465, 0.4571, 0.7936], ["La", 0.8465, 0.21, 0.6883], ["La", 0.7432, 0.7062, 0.6819], ["La", 0.6166, 0.2254, 0.8144], ["La", 0.0281, 0.1535, 0.6228], ["La", 0.9567, 0.6766, 0.9355], ["La", 0.0194, 0.6756, 0.8066], ["N", 0.8808, 0.4282, 0.9117], ["N", 0.631, 0.7693, 0.7795], ["O", 0.3903, 0.1595, 0.8291], ["O", 0.1754, 0.8372, 0.9645], ["O", 0.4861, 0.3948, 0.9128], ["O", 0.0416, 0.1812, 0.703], ["Y", 0.6812, 0.0191, 0.8717], ["La", 0.8736, 0.8292, 0.7492], ["O", 0.6508, 0.0061, 0.6557], ["O", 0.1529, 0.9193, 0.9036], ["La", 0.2395, 0.4034, 0.68], ["O", 0.7727, 0.2221, 0.8477], ["N", 0.1805, 0.3568, 0.5968], ["O", 0.6289, 0.0508, 0.7904], ["La", 0.9429, 0.8774, 0.8712], ["Y", 0.9824, 0.346, 0.943], ["La", 0.7988, 0.4456, 0.7426], ["La", 0.2201, 0.8631, 0.742], ["O", 0.892, 0.062, 0.7586], ["O", 0.9369, 0.9078, 0.6514], ["O", 0.1023, 0.5448, 0.8336], ["La", 0.9048, 0.4566, 0.8658], ["N", 0.6567, 0.3704, 0.5952], ["Y", 0.1857, 0.0345, 0.8043], ["O", 0.1203, 0.8828, 0.8409], ["O", 0.8061, 0.7396, 0.9083], ["O", 0.8258, 0.1564, 0.9647], ["La", 0.8485, 0.027, 0.8062], ["O", 0.8098, 0.6101, 0.8538], ["N", 0.5242, 0.0366, 0.9017], ["O", 0.2534, 0.8557, 0.7905], ["O", 0.329, 0.6644, 0.9665], ["O", 0.6902, 0.8392, 0.7133], ["O", 0.4887, 0.935, 0.8427], ["La", 0.4411, 0.8104, 0.8026], ["O", 0.8426, 0.1633, 0.5933], ["O", 0.9863, 0.8111, 0.7071], ["N", 0.6562, 0.1975, 0.7173], ["La", 0.1554, 0.5472, 0.6185], ["N", 0.2514, 0.2245, 0.6572], ["La", 0.9177, 0.7455, 0.6125], ["La", 0.7771, 0.9191, 0.9364], ["O", 0.0025, 0.3446, 0.6512], ["O", 0.0033, 0.5192, 0.9672], ["La", 0.4695, 0.2285, 0.6937], ["La", 0.3787, 0.848, 0.9336], ["La", 0.4786, 0.6158, 0.7431], ["O", 0.9624, 0.4907, 0.5922], ["O", 0.6206, 0.7788, 0.9693], ["La", 0.4631, 0.3848, 0.6227], ["O", 0.7442, 0.867, 0.8463], ["N", 0.1815, 0.3386, 0.9599], ["O", 0.9927, 0.6736, 0.7583], ["O", 0.5123, 0.0087, 0.596], ["La", 0.5576, 0.8007, 0.6227], ["La", 0.4321, 0.5267, 0.9482], ["La", 0.0552, 0.6509, 0.6833], ["O", 0.88, 0.0453, 0.8959], ["La", 0.1392, 0.2438, 0.7525], ["O", 0.0071, 0.986, 0.5916], ["La", 0.5861, 0.5906, 0.8832], ["La", 0.6792, 0.6394, 0.8132], ["N", 0.2991, 0.9767, 0.69], ["O", 0.5097, 0.0059, 0.9659], ["O", 0.3451, 0.38, 0.7187], ["O", 0.3327, 0.1673, 0.5939], ["O", 0.5186, 0.5523, 0.5907], ["O", 0.3641, 0.1829, 0.9659]]}, "structure_after_r2scan": {"lattice_angstrom": [[9.228, 5.328, 0.0], [-9.228, 5.328, 0.0], [0.0, 0.0, 49.016]], "sites_fractional": [["Si", 0.9949, 0.4973, 0.5587], ["Si", 0.1658, 0.8273, 0.5626], ["Si", 0.0021, 0.9991, 0.5581], ["Si", 0.17, 0.3356, 0.562], ["Si", 0.337, 0.669, 0.5594], ["Si", 0.3319, 0.1648, 0.5598], ["Si", 0.5001, 0.5073, 0.5589], ["Si", 0.6793, 0.8381, 0.5582], ["Si", 0.504, 0.0023, 0.5616], ["Si", 0.6615, 0.3424, 0.5614], ["Si", 0.8318, 0.6644, 0.5484], ["Si", 0.8346, 0.1687, 0.5603], ["C", 0.1665, 0.6651, 0.5472], ["C", 0.3331, 0.9968, 0.5481], ["C", 0.1676, 0.1673, 0.5467], ["C", 0.3329, 0.502, 0.5463], ["C", 0.5065, 0.8364, 0.5475], ["C", 0.4957, 0.3356, 0.5467], ["C", 0.667, 0.6679, 0.5443], ["C", 0.8383, 0.0049, 0.5456], ["C", 0.667, 0.1717, 0.5482], ["C", 0.8312, 0.4977, 0.5448], ["C", 0.002, 0.8312, 0.5459], ["C", 0.0012, 0.3339, 0.5471], ["Si", 0.1673, 0.6665, 0.5084], ["Si", 0.3335, 0.9988, 0.5089], ["Si", 0.167, 0.1679, 0.5083], ["Si", 0.3321, 0.4992, 0.5082], ["Si", 0.5014, 0.8346, 0.5084], ["Si", 0.4982, 0.3328, 0.5083], ["Si", 0.6653, 0.6664, 0.5061], ["Si", 0.8342, 0.0021, 0.5077], ["Si", 0.666, 0.1674, 0.509], ["Si", 0.8327, 0.498, 0.5064], ["Si", 0.0017, 0.8336, 0.5067], ["Si", 0.001, 0.3333, 0.5085], ["C", 0.1667, 0.5, 0.495], ["C", 0.3333, 0.8333, 0.495], ["C", 0.1667, 1.0, 0.495], ["C", 0.3333, 0.3333, 0.495], ["C", 0.5, 0.6667, 0.495], ["C", 0.5, 0.1667, 0.495], ["C", 0.6667, 0.5, 0.495], ["C", 0.8333, 0.8333, 0.495], ["C", 0.6667, 1.0, 0.495], ["C", 0.8333, 0.3333, 0.495], ["C", 0.0, 0.6667, 0.495], ["C", 0.0, 0.1667, 0.495], ["Si", 0.1667, 0.5, 0.4564], ["Si", 0.3333, 0.8333, 0.4564], ["Si", 0.1667, 1.0, 0.4564], ["Si", 0.3333, 0.3333, 0.4564], ["Si", 0.5, 0.6667, 0.4564], ["Si", 0.5, 0.1667, 0.4564], ["Si", 0.6667, 0.5, 0.4564], ["Si", 0.8333, 0.8333, 0.4564], ["Si", 0.6667, 1.0, 0.4564], ["Si", 0.8333, 0.3333, 0.4564], ["Si", 0.0, 0.6667, 0.4564], ["Si", 0.0, 0.1667, 0.4564], ["C", 0.1667, 0.6667, 0.4435], ["C", 0.3333, 0.0, 0.4435], ["C", 0.1667, 0.1667, 0.4435], ["C", 0.3333, 0.5, 0.4435], ["C", 0.5, 0.8333, 0.4435], ["C", 0.5, 0.3333, 0.4435], ["C", 0.6667, 0.6667, 0.4435], ["C", 0.8333, 0.0, 0.4435], ["C", 0.6667, 0.1667, 0.4435], ["C", 0.8333, 0.5, 0.4435], ["C", 0.0, 0.8333, 0.4435], ["C", 0.0, 0.3333, 0.4435], ["Si", 0.1667, 0.6667, 0.405], ["Si", 0.3333, 0.0, 0.405], ["Si", 0.1667, 0.1667, 0.405], ["Si", 0.3333, 0.5, 0.405], ["Si", 0.5, 0.8333, 0.405], ["Si", 0.5, 0.3333, 0.405], ["Si", 0.6667, 0.6667, 0.405], ["Si", 0.8333, 0.0, 0.405], ["Si", 0.6667, 0.1667, 0.405], ["Si", 0.8333, 0.5, 0.405], ["Si", 0.0, 0.8333, 0.405], ["Si", 0.0, 0.3333, 0.405], ["C", 1.0, 0.5, 0.3923], ["C", 0.1667, 0.8333, 0.3923], ["C", 0.0, 0.0, 0.3923], ["C", 0.1667, 0.3333, 0.3923], ["C", 0.3333, 0.6667, 0.3923], ["C", 0.3333, 0.1667, 0.3923], ["C", 0.5, 0.5, 0.3923], ["C", 0.6667, 0.8333, 0.3923], ["C", 0.5, 1.0, 0.3923], ["C", 0.6667, 0.3333, 0.3923], ["C", 0.8333, 0.6667, 0.3923], ["C", 0.8333, 0.1667, 0.3923], ["Si", 1.0, 0.5, 0.3536], ["Si", 0.1667, 0.8333, 0.3536], ["Si", 0.0, 0.0, 0.3536], ["Si", 0.1667, 0.3333, 0.3536], ["Si", 0.3333, 0.6667, 0.3536], ["Si", 0.3333, 0.1667, 0.3536], ["Si", 0.5, 0.5, 0.3536], ["Si", 0.6667, 0.8333, 0.3536], ["Si", 0.5, 1.0, 0.3536], ["Si", 0.6667, 0.3333, 0.3536], ["Si", 0.8333, 0.6667, 0.3536], ["Si", 0.8333, 0.1667, 0.3536], ["C", 0.1667, 0.6667, 0.3408], ["C", 0.3333, 0.0, 0.3408], ["C", 0.1667, 0.1667, 0.3408], ["C", 0.3333, 0.5, 0.3408], ["C", 0.5, 0.8333, 0.3408], ["C", 0.5, 0.3333, 0.3408], ["C", 0.6667, 0.6667, 0.3408], ["C", 0.8333, 0.0, 0.3408], ["C", 0.6667, 0.1667, 0.3408], ["C", 0.8333, 0.5, 0.3408], ["C", 0.0, 0.8333, 0.3408], ["C", 0.0, 0.3333, 0.3408], ["H", 0.1667, 0.6667, 0.3189], ["H", 0.3333, 0.0, 0.3189], ["H", 0.1667, 0.1667, 0.3189], ["H", 0.3333, 0.5, 0.3189], ["H", 0.5, 0.8333, 0.3189], ["H", 0.5, 0.3333, 0.3189], ["H", 0.6667, 0.6667, 0.3189], ["H", 0.8333, 0.0, 0.3189], ["H", 0.6667, 0.1667, 0.3189], ["H", 0.8333, 0.5, 0.3189], ["H", 0.0, 0.8333, 0.3189], ["H", 0.0, 0.3333, 0.3189], ["Si", 0.001, 0.4993, 0.0004], ["Si", 0.1655, 0.8316, 0.9983], ["Si", 0.9983, 0.9976, 0.9964], ["Si", 0.17, 0.3286, 0.9975], ["Si", 0.3297, 0.6637, 0.0006], ["Si", 0.3343, 0.1666, 0.0006], ["Si", 0.5013, 0.5017, 0.0111], ["Si", 0.6561, 0.8313, 0.9997], ["Si", 0.498, 0.0021, 0.9987], ["Si", 0.6691, 0.3393, 0.9995], ["Si", 0.8325, 0.667, 0.9992], ["Si", 0.827, 0.1646, 0.9989], ["C", 0.1655, 0.666, 0.0128], ["C", 0.3316, 0.9986, 0.0123], ["C", 0.1651, 0.1633, 0.012], ["C", 0.3314, 0.4975, 0.0136], ["C", 0.4948, 0.8341, 0.013], ["C", 0.5009, 0.3337, 0.014], ["C", 0.6681, 0.6701, 0.0134], ["C", 0.8297, 0.9977, 0.0109], ["C", 0.6641, 0.1688, 0.0122], ["C", 0.8347, 0.5021, 0.0127], ["C", 0.999, 0.8327, 0.0117], ["C", 0.0004, 0.3305, 0.0116], ["Si", 0.1664, 0.6676, 0.0511], ["Si", 0.3321, 0.9988, 0.0509], ["Si", 0.165, 0.1649, 0.0506], ["Si", 0.3313, 0.4988, 0.0525], ["Si", 0.4989, 0.8346, 0.0512], ["Si", 0.5, 0.3322, 0.0528], ["Si", 0.6686, 0.6687, 0.0525], ["Si", 0.8327, 0.9998, 0.0502], ["Si", 0.6666, 0.1671, 0.0508], ["Si", 0.8345, 0.5007, 0.0511], ["Si", 0.0007, 0.8335, 0.0504], ["Si", 0.9998, 0.3317, 0.0506], ["C", 0.1667, 0.5, 0.0641], ["C", 0.3333, 0.8333, 0.0641], ["C", 0.1667, 1.0, 0.0641], ["C", 0.3333, 0.3333, 0.0641], ["C", 0.5, 0.6667, 0.0641], ["C", 0.5, 0.1667, 0.0641], ["C", 0.6667, 0.5, 0.0641], ["C", 0.8333, 0.8333, 0.0641], ["C", 0.6667, 1.0, 0.0641], ["C", 0.8333, 0.3333, 0.0641], ["C", 0.0, 0.6667, 0.0641], ["C", 0.0, 0.1667, 0.0641], ["Si", 0.1667, 0.5, 0.1027], ["Si", 0.3333, 0.8333, 0.1027], ["Si", 0.1667, 1.0, 0.1027], ["Si", 0.3333, 0.3333, 0.1027], ["Si", 0.5, 0.6667, 0.1027], ["Si", 0.5, 0.1667, 0.1027], ["Si", 0.6667, 0.5, 0.1027], ["Si", 0.8333, 0.8333, 0.1027], ["Si", 0.6667, 1.0, 0.1027], ["Si", 0.8333, 0.3333, 0.1027], ["Si", 0.0, 0.6667, 0.1027], ["Si", 0.0, 0.1667, 0.1027], ["C", 0.1667, 0.6667, 0.1156], ["C", 0.3333, 0.0, 0.1156], ["C", 0.1667, 0.1667, 0.1156], ["C", 0.3333, 0.5, 0.1156], ["C", 0.5, 0.8333, 0.1156], ["C", 0.5, 0.3333, 0.1156], ["C", 0.6667, 0.6667, 0.1156], ["C", 0.8333, 0.0, 0.1156], ["C", 0.6667, 0.1667, 0.1156], ["C", 0.8333, 0.5, 0.1156], ["C", 0.0, 0.8333, 0.1156], ["C", 0.0, 0.3333, 0.1156], ["Si", 0.1667, 0.6667, 0.1541], ["Si", 0.3333, 0.0, 0.1541], ["Si", 0.1667, 0.1667, 0.1541], ["Si", 0.3333, 0.5, 0.1541], ["Si", 0.5, 0.8333, 0.1541], ["Si", 0.5, 0.3333, 0.1541], ["Si", 0.6667, 0.6667, 0.1541], ["Si", 0.8333, 0.0, 0.1541], ["Si", 0.6667, 0.1667, 0.1541], ["Si", 0.8333, 0.5, 0.1541], ["Si", 0.0, 0.8333, 0.1541], ["Si", 0.0, 0.3333, 0.1541], ["C", 1.0, 0.5, 0.1668], ["C", 0.1667, 0.8333, 0.1668], ["C", 0.0, 0.0, 0.1668], ["C", 0.1667, 0.3333, 0.1668], ["C", 0.3333, 0.6667, 0.1668], ["C", 0.3333, 0.1667, 0.1668], ["C", 0.5, 0.5, 0.1668], ["C", 0.6667, 0.8333, 0.1668], ["C", 0.5, 1.0, 0.1668], ["C", 0.6667, 0.3333, 0.1668], ["C", 0.8333, 0.6667, 0.1668], ["C", 0.8333, 0.1667, 0.1668], ["Si", 1.0, 0.5, 0.2055], ["Si", 0.1667, 0.8333, 0.2055], ["Si", 0.0, 0.0, 0.2055], ["Si", 0.1667, 0.3333, 0.2055], ["Si", 0.3333, 0.6667, 0.2055], ["Si", 0.3333, 0.1667, 0.2055], ["Si", 0.5, 0.5, 0.2055], ["Si", 0.6667, 0.8333, 0.2055], ["Si", 0.5, 1.0, 0.2055], ["Si", 0.6667, 0.3333, 0.2055], ["Si", 0.8333, 0.6667, 0.2055], ["Si", 0.8333, 0.1667, 0.2055], ["C", 0.1667, 0.6667, 0.2183], ["C", 0.3333, 0.0, 0.2183], ["C", 0.1667, 0.1667, 0.2183], ["C", 0.3333, 0.5, 0.2183], ["C", 0.5, 0.8333, 0.2183], ["C", 0.5, 0.3333, 0.2183], ["C", 0.6667, 0.6667, 0.2183], ["C", 0.8333, 0.0, 0.2183], ["C", 0.6667, 0.1667, 0.2183], ["C", 0.8333, 0.5, 0.2183], ["C", 0.0, 0.8333, 0.2183], ["C", 0.0, 0.3333, 0.2183], ["H", 0.1667, 0.6667, 0.2402], ["H", 0.3333, 0.0, 0.2402], ["H", 0.1667, 0.1667, 0.2402], ["H", 0.3333, 0.5, 0.2402], ["H", 0.5, 0.8333, 0.2402], ["H", 0.5, 0.3333, 0.2402], ["H", 0.6667, 0.6667, 0.2402], ["H", 0.8333, 0.0, 0.2402], ["H", 0.6667, 0.1667, 0.2402], ["H", 0.8333, 0.5, 0.2402], ["H", 0.0, 0.8333, 0.2402], ["H", 0.0, 0.3333, 0.2402], ["Y", 0.0764, 0.9756, 0.681], ["N", 0.0018, 0.9925, 0.9615], ["La", 0.1955, 0.0311, 0.9373], ["O", 0.274, 0.4252, 0.7764], ["La", 0.2125, 0.3585, 0.8205], ["O", 0.4491, 0.4766, 0.8398], ["N", 0.1439, 0.8103, 0.5976], ["O", 0.9322, 0.3952, 0.7078], ["O", 0.7157, 0.8358, 0.5906], ["O", 0.6634, 0.3587, 0.9669], ["O", 0.671, 0.5254, 0.7247], ["O", 0.5166, 0.5917, 0.653], ["O", 0.2359, 0.6072, 0.665], ["O", 0.8675, 0.5587, 0.6489], ["O", 0.1686, 0.0009, 0.7572], ["La", 0.3266, 0.9936, 0.6242], ["La", 0.7431, 0.2809, 0.6234], ["O", 0.9095, 0.7878, 0.7982], ["O", 0.5303, 0.225, 0.6499], ["La", 0.6284, 0.9484, 0.7436], ["N", 0.383, 0.7492, 0.7339], ["La", 0.3199, 0.9339, 0.8665], ["La", 0.4296, 0.8106, 0.6861], ["O", 0.4999, 0.6265, 0.9161], ["N", 0.0769, 0.1246, 0.8054], ["La", 0.6214, 0.2066, 0.9312], ["O", 0.816, 0.6674, 0.9661], ["O", 0.3431, 0.6796, 0.593], ["O", 0.7217, 0.3947, 0.792], ["La", 0.8133, 0.1537, 0.6871], ["La", 0.7201, 0.6642, 0.6803], ["La", 0.597, 0.1676, 0.8143], ["La", 0.0097, 0.1284, 0.6218], ["La", 0.9592, 0.6262, 0.9329], ["La", 0.9947, 0.612, 0.8046], ["N", 0.8993, 0.3911, 0.9108], ["N", 0.6067, 0.7108, 0.7782], ["O", 0.3699, 0.0976, 0.8294], ["O", 0.1676, 0.8294, 0.9646], ["O", 0.4704, 0.3162, 0.9132], ["O", 0.0145, 0.1275, 0.7022], ["Y", 0.6643, 0.9531, 0.87], ["La", 0.8459, 0.7724, 0.7481], ["O", 0.6258, 0.9659, 0.6567], ["O", 0.122, 0.8437, 0.9027], ["La", 0.2026, 0.3518, 0.681], ["O", 0.7597, 0.1546, 0.8457], ["N", 0.176, 0.3394, 0.597], ["O", 0.6027, 0.992, 0.7896], ["La", 0.9176, 0.8029, 0.8675], ["Y", 0.0019, 0.3218, 0.9439], ["La", 0.7666, 0.3891, 0.7411], ["La", 0.1961, 0.8081, 0.7409], ["O", 0.8686, 0.0074, 0.7577], ["O", 0.9115, 0.8608, 0.6494], ["O", 0.0821, 0.481, 0.8312], ["La", 0.893, 0.3927, 0.8642], ["N", 0.6609, 0.3795, 0.5949], ["Y", 0.1672, 0.9742, 0.8039], ["O", 0.1073, 0.8202, 0.8401], ["O", 0.7929, 0.6571, 0.9054], ["O", 0.8163, 0.1684, 0.9654], ["La", 0.8262, 0.9693, 0.8053], ["O", 0.7888, 0.5386, 0.8505], ["N", 0.521, 0.9879, 0.901], ["O", 0.2285, 0.7947, 0.7888], ["O", 0.3241, 0.6397, 0.9681], ["O", 0.6663, 0.7919, 0.7118], ["O", 0.4638, 0.8667, 0.8429], ["La", 0.417, 0.7517, 0.8017], ["O", 0.8363, 0.1637, 0.5937], ["O", 0.96, 0.768, 0.7055], ["N", 0.6275, 0.1457, 0.7176], ["La", 0.146, 0.5191, 0.6189], ["N", 0.2237, 0.1852, 0.6557], ["La", 0.9031, 0.7151, 0.6107], ["La", 0.7923, 0.8396, 0.935], ["O", 0.9778, 0.3045, 0.6508], ["O", 0.0022, 0.497, 0.9671], ["La", 0.4405, 0.1769, 0.6936], ["La", 0.4291, 0.8031, 0.9353], ["La", 0.4546, 0.5606, 0.7418], ["O", 0.9652, 0.493, 0.5917], ["O", 0.622, 0.8059, 0.9669], ["La", 0.4435, 0.368, 0.6222], ["O", 0.7166, 0.7965, 0.8439], ["N", 0.1988, 0.3384, 0.9631], ["O", 0.9667, 0.618, 0.7565], ["O", 0.5068, 0.9992, 0.5954], ["La", 0.5513, 0.7833, 0.6209], ["La", 0.4368, 0.4436, 0.9503], ["La", 0.026, 0.6003, 0.6826], ["O", 0.8508, 0.9604, 0.8932], ["La", 0.1202, 0.1853, 0.7517], ["O", 0.0027, 0.9737, 0.5906], ["La", 0.5647, 0.5088, 0.8827], ["La", 0.6521, 0.577, 0.8119], ["N", 0.2728, 0.9234, 0.6857], ["O", 0.4999, 0.0058, 0.9652], ["O", 0.323, 0.3237, 0.7183], ["O", 0.3315, 0.1596, 0.5933], ["O", 0.5151, 0.5479, 0.5911], ["O", 0.3615, 0.1871, 0.9679]]}, "definitions": "The barrier for holes is the channel's valence edge less the insulator's, and that for electrons is the insulator's conduction edge less the channel's. By our own rule, the glass's valence edge passes over one filled level for every 20 anions, which in oxides usually puts it 0.2 to 0.7 eV under the highest, and with nitrogen can put it further. Its conduction edge passes over up to as many empty levels that are spread over fewer than ten atoms.", "run_times": ["r²SCAN and HSE06 on the channel's crystal (8 atoms): 8 s on 16 vCPUs (Intel Xeon).", "melt, quench and vibrations of the glass with PET-MAD, 6 runs (92 atoms): 2,166 to 2,359 s each on 4 vCPUs (AMD EPYC).", "r²SCAN relaxation of the glass in the DFT code, 6 runs (92 atoms): 174 to 456 s each on 16 vCPUs (AMD EPYC).", "levels of the glass in the DFT code, once with HSE06 and twice with dielectric-dependent PBE0, 6 runs (92 atoms): 299 to 499 s each on 16 vCPUs (AMD EPYC, Intel Xeon).", "melt and quench of the insulator on the channel with PET-MAD, 10 runs (271 atoms): 643 to 1,939 s each on 16 vCPUs (AMD EPYC, Intel Xeon).", "r²SCAN relaxation of the stack in the DFT code, 10 runs (367 atoms): 339 to 830 s each on 16 vCPUs (AMD EPYC, Intel Xeon)."]}